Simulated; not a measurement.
{"material": "amorphous SiO₂/largely crystalline HfO₂ with an oxide layer of 75% B and 25% Pm", "family": "dipole layers between amorphous silica and largely crystalline hafnia", "design": {"dopant": "B", "codopant": "Pm", "share": 25}, "added_cations_1e14_per_cm2": {"B": 5.44, "Pm": 1.81}, "method": "Learned potentials made this structure. NEP89 quenched the two films, and PET-MAD relaxed them, and then, with every mass set to 25 u, melted the middle of the stack at 5000 K, held it at 3200 K for 4.5 ps, cooled it to 1400 K in 9 ps and then to 100 K, and relaxed it. r²SCAN in our DFT code at 500 eV (PAW, Γ point, dipole correction) then relaxed it for up to 12 steps, towards 0.12 eV/Å. Atoms tagged 0 stayed where the potentials put them, and those tagged 2 moved as one body. The undoped stacks' and crystalline oxides' values were calculated beforehand in our DFT code, with the same PAW files. A threshold shift is the vacuum step of a blank, which is the same stack with a layer of HfO₂, less this stack's. The learned potential is poor for open 4f shells, so it melted La in place of Pm, and only the DFT relaxation tells the two apart. There Pm is trivalent, with its 4f electrons held in the core, so their levels are left out of the gap.", "check_against_measurements": "This method missed its check: for six elements, differences between mean shifts were 0.32 V off, where 0.25 was allowed and predicting no change gives 0.44. That supports a large change's direction, and not its size. The other quantities are unchecked. No measured shift was compared for B. No measured shift was compared for Pm.", "limits": "There is no silicon channel, gate metal or fixed charge, and the layer was put at the interface by hand. The potentials have no explicit long-range electrostatics. PET-MAD's energies favour large dipoles more than r²SCAN's do, so it probably exaggerates differences between layers. The slab's free faces can set its gap. The melt's height is fixed by an assumed volume for each oxide, which the added thickness mostly repeats.", "note": "This is one small glass. Its step scatters from glass to glass by 0.6 to 1.2 V, depending on the layer, so only the mean of many is a prediction. A state's shares are as our DFT code divides it among the atoms, and another division would give other shares.", "caution": "Some of these results are doubtful; see the notes after them.", "zero_of_the_shifts": "The blank only adds HfO₂ to HfO₂, which should shift nothing, yet its vacuum step lies 0.26 ± 0.05 V from that of the stack with no layer, for an unknown cause. So the zero of these shifts is unsure by about that much, and those from the blank were mostly more negative than the measured ones.", "threshold_shift_of_all_cells_V": {"mean": -0.311, "standard_error": 0.077, "cells": 128, "mean_from_the_stack_with_no_layer": -0.047}, "r2SCAN": {"vacuum_step_hafnia_less_silica_eV": -1.288, "slab_gap_eV": 4.204, "highest_filled_state_shares": {"Si": 0.01, "O": 0.95, "Hf": 0.04, "B": 0.0, "Pm": 0.0}, "lowest_empty_state_shares": {"Si": 0.0, "O": 0.39, "Hf": 0.61, "B": 0.0, "Pm": 0.0}, "threshold_shift_V": -0.108, "largest_force_left_eV_per_angstrom": 0.214, "dopants": {"B": {"effective_coordination_number": 2.91, "oxygen_bond_angstrom": 1.368, "share_of_its_oxygens_on_Si": 0.24, "share_of_its_oxygens_on_Hf": 0.71}, "Pm": {"effective_coordination_number": 5.33, "oxygen_bond_angstrom": 2.348, "share_of_its_oxygens_on_Si": 0.5, "share_of_its_oxygens_on_Hf": 0.5}}, "Si_O_Si_bridges": 42, "oxygens_on_one_Si": 12, "O_O_bonds": 0}, "structure_from_the_learned_potentials": {"cell_angstrom": [10.5, 10.5, 29.0], "elements": "Si O O Si O O O O O O O O O O Si O O O O Si O Si O Si O O O Si O O Si O Si Si O O O O O Si O O Si Si Si Si Si O O O O O O Si Si O O O Si Si Si Si O O O O O O Si Si O O O O Hf O O Hf Hf O O Hf O O O O O Hf Hf O O Hf Hf O O Hf O O O O O Hf O O O Hf Hf Hf O O Hf O O O Hf O O O O O O O O Hf O Hf Hf Hf Hf O O O O O O O O Hf Hf Hf Hf O O O O B O O O O B Pm Pm O O B B O O O O B B O", "tags": "10011111001101001000000010101101100110010001010000011001001111001111100122122122222111111222112121112121222112121222112211221121211122121222111111111111111111111111", "positions_angstrom": [[5.559, 4.741, 9.942], [6.033, 1.217, 6.488], [3.886, 8.082, 8.804], [3.356, 2.976, 11.378], [0.966, 8.303, 12.558], [10.173, 5.621, 13.05], [9.931, 0.47, 10.263], [6.606, 3.514, 9.991], [4.447, 2.524, 8.214], [1.002, 2.716, 5.451], [4.144, 2.09, 12.491], [9.053, 10.251, 12.961], [8.086, 0.843, 8.174], [1.606, 7.92, 10.013], [3.244, 1.565, 8.744], [6.092, 9.52, 8.02], [2.204, 3.779, 12.176], [9.304, 9.105, 8.223], [6.905, 5.936, 6.216], [1.547, 9.244, 6.055], [5.449, 5.414, 8.467], [9.769, 4.477, 8.684], [0.288, 3.91, 7.583], [2.596, 6.413, 6.178], [7.966, 1.714, 11.438], [10.462, 9.365, 5.776], [7.931, 9.764, 10.463], [6.982, 0.121, 7.19], [6.519, 5.867, 13.445], [4.226, 4.131, 10.629], [2.14, 1.703, 6.066], [8.476, 4.168, 11.725], [6.772, 6.655, 12.088], [4.805, 9.402, 8.991], [7.857, 9.764, 6.122], [9.062, 3.166, 9.343], [3.56, 8.12, 11.862], [8.753, 5.523, 7.993], [1.642, 5.239, 5.58], [3.808, 0.915, 13.558], [5.622, 3.816, 6.315], [9.032, 7.354, 6.159], [8.516, 5.862, 6.429], [8.758, 0.289, 11.487], [4.952, 2.414, 6.664], [6.635, 8.578, 16.131], [9.152, 8.893, 6.587], [4.192, 6.049, 6.158], [2.104, 0.169, 5.514], [2.278, 7.878, 5.473], [9.487, 4.816, 5.568], [2.803, 1.97, 10.234], [2.072, 6.045, 11.737], [5.515, 5.344, 6.831], [2.284, 7.912, 8.555], [5.194, 9.662, 10.519], [2.138, 6.531, 7.733], [2.01, 1.713, 7.702], [8.861, 10.296, 9.203], [2.035, 7.648, 11.57], [9.446, 5.46, 11.602], [8.034, 3.087, 10.601], [3.814, 0.082, 8.582], [1.738, 9.137, 7.658], [10.168, 5.322, 10.116], [5.509, 9.849, 16.117], [6.04, 6.008, 10.818], [4.657, 10.117, 13.083], [4.892, 9.004, 11.948], [0.465, 4.179, 5.993], [3.65, 2.209, 5.716], [6.205, 8.156, 12.368], [7.393, 10.095, 23.483], [2.145, 3.084, 23.5], [7.888, 8.473, 19.476], [2.145, 10.088, 23.488], [4.588, 6.581, 23.549], [4.995, 5.559, 14.764], [6.017, 3.084, 22.009], [9.832, 3.088, 23.546], [7.392, 3.091, 23.476], [0.772, 10.089, 22.016], [9.834, 6.591, 23.54], [4.046, 5.176, 18.962], [8.705, 3.094, 19.267], [8.703, 10.185, 19.714], [6.65, 8.475, 17.795], [4.816, 3.229, 18.346], [7.695, 4.753, 19.456], [2.144, 6.591, 23.499], [4.588, 3.078, 23.544], [0.774, 3.09, 22.025], [2.1, 4.708, 19.379], [1.567, 4.441, 17.418], [10.157, 4.838, 21.731], [5.014, 10.01, 18.339], [2.181, 8.336, 21.536], [0.951, 10.063, 19.932], [6.215, 9.892, 19.873], [9.757, 6.491, 16.317], [7.429, 8.338, 21.531], [8.569, 0.546, 15.542], [10.156, 8.34, 21.725], [1.375, 6.612, 19.754], [2.184, 4.841, 21.543], [8.687, 8.339, 23.113], [3.437, 1.331, 23.122], [7.695, 1.387, 19.256], [3.306, 2.794, 19.467], [7.431, 4.846, 21.527], [1.82, 1.367, 19.37], [4.588, 10.081, 23.547], [3.982, 6.006, 16.411], [9.834, 10.089, 23.539], [8.684, 1.339, 23.11], [7.428, 1.339, 21.525], [6.066, 7.125, 15.834], [8.259, 3.937, 16.323], [10.156, 1.342, 21.726], [4.901, 1.332, 21.725], [3.341, 10.416, 19.218], [5.732, 1.4, 18.133], [4.906, 4.835, 21.734], [3.436, 8.331, 23.122], [6.245, 3.238, 19.901], [5.091, 6.54, 17.924], [8.684, 4.838, 23.113], [2.144, 8.52, 19.346], [6.018, 10.084, 22.014], [0.885, 3.132, 19.927], [7.936, 9.025, 15.344], [4.014, 8.114, 18.511], [2.181, 1.343, 21.537], [4.904, 8.332, 21.731], [1.538, 1.264, 17.424], [7.394, 6.59, 23.492], [8.254, 0.875, 17.381], [0.775, 6.589, 22.022], [6.023, 6.585, 22.019], [3.44, 4.832, 23.127], [1.236, 1.195, 15.494], [3.612, 3.3, 16.783], [3.469, 5.288, 13.537], [6.417, 6.583, 19.795], [6.454, 4.706, 17.715], [6.976, 4.2, 16.422], [8.399, 6.795, 11.728], [9.954, 1.884, 15.002], [10.441, 9.872, 15.944], [5.999, 4.035, 15.507], [2.589, 5.076, 12.52], [9.627, 8.058, 13.677], [10.139, 4.409, 15.192], [6.761, 1.027, 14.904], [2.251, 0.668, 13.861], [5.597, 0.576, 15.333], [0.126, 9.049, 17.056], [4.41, 1.176, 15.066], [1.705, 3.194, 15.417], [1.336, 8.74, 17.525], [8.78, 6.445, 18.626], [2.336, 3.672, 16.57], [9.399, 6.997, 17.497], [9.51, 8.412, 17.714]]}, "structure_after_r2SCAN": {"cell_angstrom": [10.5, 10.5, 29.0], "elements": "Si O O Si O O O O O O O O O O Si O O O O Si O Si O Si O O O Si O O Si O Si Si O O O O O Si O O Si Si Si Si Si O O O O O O Si Si O O O Si Si Si Si O O O O O O Si Si O O O O Hf O O Hf Hf O O Hf O O O O O Hf Hf O O Hf Hf O O Hf O O O O O Hf O O O Hf Hf Hf O O Hf O O O Hf O O O O O O O O Hf O Hf Hf Hf Hf O O O O O O O O Hf Hf Hf Hf O O O O B O O O O B Pm Pm O O B B O O O O B B O", "tags": "10011111001101001000000010101101100110010001010000011001001111001111100122122122222111111222112121112121222112121222112211221121211122121222111111111111111111111111", "positions_angstrom": [[5.609, 4.811, 9.946], [6.033, 1.217, 6.488], [3.886, 8.082, 8.804], [3.417, 3.076, 11.293], [1.149, 8.369, 12.578], [10.352, 5.689, 12.935], [10.006, 0.536, 10.166], [6.616, 3.554, 10.081], [4.447, 2.524, 8.214], [1.002, 2.716, 5.451], [4.363, 2.26, 12.334], [9.312, 10.343, 12.886], [8.086, 0.843, 8.174], [1.625, 7.998, 10.014], [3.244, 1.565, 8.744], [6.092, 9.52, 8.02], [2.243, 3.826, 12.107], [9.304, 9.105, 8.223], [6.905, 5.936, 6.216], [1.547, 9.244, 6.055], [5.449, 5.414, 8.467], [9.769, 4.477, 8.684], [0.288, 3.91, 7.583], [2.596, 6.413, 6.178], [8.056, 1.737, 11.451], [10.462, 9.365, 5.776], [8.042, 9.788, 10.493], [6.982, 0.121, 7.19], [6.356, 5.641, 13.283], [4.225, 4.274, 10.568], [2.14, 1.703, 6.066], [8.559, 4.19, 11.749], [6.782, 6.616, 12.107], [4.805, 9.402, 8.991], [7.857, 9.764, 6.122], [9.052, 3.184, 9.347], [3.67, 8.14, 11.831], [8.753, 5.523, 7.993], [1.642, 5.239, 5.58], [4.007, 1.041, 13.332], [5.622, 3.816, 6.315], [9.032, 7.354, 6.159], [8.516, 5.862, 6.429], [8.908, 0.351, 11.43], [4.952, 2.414, 6.664], [6.899, 8.647, 15.702], [9.152, 8.893, 6.587], [4.192, 6.049, 6.158], [2.104, 0.169, 5.514], [2.278, 7.878, 5.473], [9.487, 4.816, 5.568], [2.828, 2.015, 10.224], [2.161, 6.087, 11.592], [5.515, 5.344, 6.831], [2.284, 7.912, 8.555], [5.326, 9.6, 10.478], [2.138, 6.531, 7.733], [2.01, 1.713, 7.702], [8.897, 10.316, 9.178], [2.138, 7.701, 11.538], [9.497, 5.489, 11.571], [8.064, 3.12, 10.635], [3.814, 0.082, 8.582], [1.738, 9.137, 7.658], [10.182, 5.356, 10.082], [5.74, 9.893, 15.68], [6.157, 6.124, 10.712], [4.842, 10.22, 12.936], [5.012, 8.993, 11.92], [0.465, 4.179, 5.993], [3.65, 2.209, 5.716], [6.263, 8.121, 12.462], [7.883, 10.369, 22.952], [2.635, 3.358, 22.969], [8.347, 8.767, 18.963], [2.635, 10.362, 22.957], [5.078, 6.855, 23.018], [4.931, 5.413, 14.727], [6.507, 3.358, 21.478], [10.322, 3.362, 23.015], [7.882, 3.365, 22.945], [1.262, 10.363, 21.486], [10.324, 6.865, 23.009], [4.522, 5.368, 18.5], [9.16, 3.293, 18.718], [9.167, 10.465, 19.18], [7.019, 8.699, 17.358], [5.31, 3.524, 17.62], [8.205, 4.966, 18.966], [2.635, 6.865, 22.968], [5.078, 3.352, 23.013], [1.264, 3.364, 21.494], [2.563, 4.969, 18.826], [1.858, 4.701, 16.866], [10.648, 5.112, 21.2], [5.407, 10.274, 17.862], [2.671, 8.61, 21.006], [1.375, 10.312, 19.422], [6.692, 10.227, 19.352], [10.114, 6.804, 15.743], [7.919, 8.612, 21.001], [8.786, 0.7, 14.957], [10.646, 8.614, 21.194], [1.811, 6.864, 19.231], [2.674, 5.115, 21.013], [9.177, 8.613, 22.583], [3.927, 1.605, 22.591], [8.087, 1.619, 18.694], [3.68, 3.029, 18.574], [7.921, 5.12, 20.996], [2.211, 1.63, 18.83], [5.078, 10.355, 23.016], [4.202, 6.513, 16.154], [10.324, 10.363, 23.008], [9.174, 1.613, 22.58], [7.918, 1.613, 20.994], [6.454, 7.136, 15.534], [8.65, 4.288, 15.933], [10.646, 1.616, 21.196], [5.391, 1.606, 21.194], [3.712, 10.702, 18.647], [6.074, 1.647, 17.564], [5.396, 5.109, 21.203], [3.927, 8.605, 22.591], [6.678, 3.47, 19.313], [5.547, 6.851, 17.594], [9.174, 5.112, 22.583], [2.546, 8.781, 18.817], [6.509, 10.358, 21.483], [1.362, 3.432, 19.417], [8.19, 9.138, 14.945], [4.463, 8.39, 18.227], [2.671, 1.617, 21.006], [5.395, 8.606, 21.2], [1.743, 1.468, 16.948], [7.884, 6.864, 22.962], [8.529, 1.046, 16.833], [1.265, 6.863, 21.491], [6.513, 6.859, 21.488], [3.93, 5.106, 22.596], [1.388, 1.348, 15.052], [3.974, 3.896, 16.023], [3.354, 5.399, 13.53], [6.888, 6.879, 19.346], [6.928, 5.119, 17.346], [7.378, 4.479, 16.125], [8.434, 6.788, 11.847], [10.147, 2.135, 14.565], [10.7, 10.049, 15.468], [6.276, 3.978, 15.518], [2.596, 5.14, 12.437], [9.804, 8.024, 13.586], [10.537, 4.564, 14.926], [6.925, 1.097, 14.437], [2.444, 0.787, 13.481], [5.798, 0.645, 14.949], [0.481, 9.275, 16.578], [4.592, 1.292, 14.852], [1.98, 3.313, 14.972], [1.713, 8.985, 16.997], [9.262, 6.595, 18.094], [2.619, 3.96, 16.0], [9.798, 7.221, 16.985], [9.902, 8.618, 17.27]]}, "notes_on_the_results": {"known_limit": "Where our DFT code holds a lanthanide's 4f shell in the core, it uses pslibrary's PAW files with an added f projector. That projector was set by agreement with VASP, so a repeat in VASP isn't wholly independent. "}, "run_times": ["melt and quench of 2 cells with the learned potential PET-MAD, 64 runs (164 atoms): 3,337 to 7,454 s each on 4 vCPUs (AMD EPYC).", "r²SCAN relaxation in our DFT code, 128 runs (164 atoms): 127 to 736 s each on 16 vCPUs (AMD EPYC, Intel Xeon).", "HSE06 single point in our DFT code, 4 runs (164 atoms): 388 to 731 s each on 16 vCPUs (AMD EPYC, Intel Xeon)."]}